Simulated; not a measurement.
{"formula": "K3FeO3", "space_group": "C2/m", "property": "altermagnetism and spin splitting", "method": {"name": "r²SCAN+U (U = 2.5 eV on Fe)", "program": "dft", "known_error": "Its classing of a given order agreed with a second analysis for all 137 antiferromagnets in our tests, so it is as sure as the calculated order and structure."}, "notes": ["These values belong to the calculated collinear order, which may well not be the real one, and another order would have others.", "The remaining notes are on the crystal's structure and ground state.", "A real form can lie above another if it is made at high pressure or temperature. DFT can also misrank two forms, as r²SCAN puts rutile above anatase, and hcp Co above bcc.", "In our tests on oxides, the gap in r²SCAN with a U missed measured ones by 0.5 eV on average, and was about as often too wide as too narrow.", "r²SCAN+U can choose the wrong magnetic order, or give one to a crystal that really has none."], "structure": {"cell": {"a": 7.137, "b": 11.074, "c": 6.473, "beta": 102.05}, "sites": [["K", "4g", 0, 0.1885, 0], ["K", "4h", 0, 0.2606, 0.5], ["K", "4i", 0.3736, 0, 0.1457], ["Fe", "4i", 0.1702, 0, 0.6436], ["O", "4i", 0.0978, 0, 0.3353], ["O", "8j", 0.2057, 0.3624, 0.2344]], "relaxed_in": "r²SCAN+U (U = 2.5 eV on Fe)", "starting_structure": "a measured one from the Crystallography Open Database"}, "values": {"is_altermagnet": false, "largest_spin_moment_within_a_sphere_μB": 3.65}, "ground_state": {"method": "r²SCAN+U", "program": "dft", "energy_above_hull_meV_per_atom": 10, "magnetic_order": "antiferromagnetic"}, "notes_on_the_results": {"notes": ["In the calculated order, spins are opposed in all of the Fe–Fe pairs at 2.73 Å. The real crystal's pattern can be another.", "It isn't an altermagnet, since an inversion takes one spin's atoms to the other's, which makes the two spins' bands the same at every k-point. None of the orders that were searched is one.", "The remaining notes are on the crystal's structure and ground state.", "The crystal lies 10 meV per atom above another structure of this formula, one built by analogy in space group Cmc2_1."]}}